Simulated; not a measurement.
{"formula": "ZnSiP", "space_group": "C2/m", "property": "orbital make-up of the electronic states", "method": {"name": "r²SCAN, with Löwdin's projections of the states", "program": "our DFT code", "known_error": "In our tests on 61 crystals, our DFT code and VASP agreed within 0.05 eV on a centre and 1 point on a share nine times in ten, but another choice of orbitals often changes a share by 10 to 60% of itself, and typically moves a centre by 0.1 eV, or by 0.3 for an early metal's d and 0.7 for a metal's p."}, "notes": ["Our DFT code projects the states on free atoms' orbitals, made orthogonal by Löwdin's method, and our own script averages over energy, so counts and shares are approximate.", "A shell's centre is the mean energy of the middle 80% of its filled states, over all its element's atoms, and its marks are the means around their 10% and 90% points. Its count includes its share of the bonds, so a formally empty shell has one too.", "In our tests against measurement (in arXiv:1505.05245 and arXiv:2007.11150), r²SCAN put the d states of Zn and Cd 1.6 to 3.2 eV too high.", "Energies are from the valence-band top, and states are counted down to −17 eV. A shell may have gaps between its marks, so its centre is a mean and needn't be a level. Weight in a distant band can pull a mark far out, and the centre too.", "The shares of the highest filled and the lowest empty state are means over any states that are degenerate with them. Those within 0.3 eV can differ, since a flatter band nearby can outweigh that state."], "caution": "Some of these results are doubtful; see the notes after them.", "structure": {"cell": {"a": 6.854, "b": 3.959, "c": 8.396, "beta": 92.2}, "sites": [["Zn", "4i", 0.2197, 0, 0.3717], ["Si", "4i", 0.1636, 0, 0.9537], ["P", "4i", 0.1156, 0, 0.6831]], "relaxed_in": "r²SCAN", "starting_structure": "a calculated one from the Alexandria database"}, "values": {"filled_shells": {"Zn 3d": {"electrons_per_atom": 10.0, "centre_eV": -7.81, "lower_mark_eV": -8.1, "upper_mark_eV": -7.2}, "Si 3p": {"electrons_per_atom": 2.7, "centre_eV": -4.77, "lower_mark_eV": null, "upper_mark_eV": -2.1}, "P 3p": {"electrons_per_atom": 4.4, "centre_eV": -3.8, "lower_mark_eV": -7.6, "upper_mark_eV": -1.5}}, "shares_within_0.3_eV_of_the_valence_band_top_percent": {"P 3p": 66, "Si 3p": 22, "Zn 3d": 5, "the rest": 7}, "shares_within_0.3_eV_of_the_conduction_band_bottom_percent": {"Si 3p": 41, "P 3p": 4, "the rest": 55}, "shares_of_the_highest_filled_state_percent": {"P 3p": 70, "Si 3p": 22, "Zn 3d": 5, "the rest": 3}, "shares_of_the_lowest_empty_state_percent": {"Si 3p": 35, "P 3p": 5, "the rest": 60}}, "ground_state": {"method": "r²SCAN", "program": "our DFT code", "energy_above_hull_meV_per_atom": 91, "magnetic_order": "none"}, "notes_on_the_results": {"notes": ["Part of Si 3p lies far down, among the s bands, which pull its lower mark down to −10.2 eV, so that isn't given as a value.", "The rest of the states lies in shells that aren't named, such as most elements' outer s, or in no orbital, as between the atoms. At the conduction-band bottom it is so large that the named shells are a poor description. Most metals' empty p shells aren't projected on, so their neighbours' counts and shares take in part of that weight.", "The remaining notes are on the crystal's structure and ground state.", "In r²SCAN, a gap as narrow as this crystal's is often half the real one, or less."]}, "run_times": {"this_property": ["Our DFT code, r²SCAN single point with density of states (6 atoms, 324 k-points, 1,792-point k-mesh for the density of states): 7 s on 16 vCPUs (AMD EPYC)."]}}